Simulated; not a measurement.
{"formula": "Sr6GaN5", "space_group": "P6_3/mcm", "property": "band gap under pressure", "method": {"name": "r²SCAN, from cells of slightly less and more volume with the shape and atoms relaxed, at 0 K", "program": "dft", "known_error": "In our tests of r²SCAN on nine mostly stiff crystals without moments, the gap's dE/d ln V was on average 1.0 eV from the measured one and its dE/dP 7 meV per GPa, though a soft crystal's error per GPa can be many times that."}, "structure": {"cell": {"a": 6.67, "c": 12.989}, "sites": [["Sr", "12k", 0.4074, 0, 0.124], ["Ga", "2a", 0, 0, 0.25], ["N", "4d", "1/3", "2/3", 0], ["N", "6g", 0.716, 0, 0.25]], "relaxed_in": "r²SCAN", "starting_structure": "a measured one from the Crystallography Open Database"}, "values": {"gap_slope_with_pressure_meV_per_GPa": -23.4, "gap_slope_with_log_volume_eV": 1.56, "least_direct_gap_slope_with_log_volume_eV": 1.56, "hydrostatic_bulk_modulus_GPa": 66.7}, "ground_state": {"method": "r²SCAN", "program": "dft", "energy_above_hull_meV_per_atom": 0, "band_gap_eV": 0.52, "magnetic_order": "none"}, "notes_on_the_results": {"notes": ["With 2% less and more volume (steps of 0.02 in ln V), and the shape and atoms relaxed, the pressure changes by +1.39 and −1.28 GPa, which is a bulk modulus of 66.7 GPa. Each 1% of volume changes a by 0.33% and c by 0.35%.", "The r²SCAN gap changes by −32 meV when squeezed and by +30 meV when stretched, so dE/d ln V is 1.56 eV and dE/dP is −23.4 meV per GPa.", "The gap stays direct, so the least direct gap has nearly the same slope.", "The remaining notes are on the crystal's structure and ground state.", "At its size, the gap in r²SCAN is typically 20 to 40% too narrow, by our tests, and can be under half the real one."]}, "run_times": {"this_property": ["r²SCAN relaxation in a fixed cell, 5 runs (24 atoms, 108 k-points): from 11 s (1 step) to 93 s (5 steps) on 16 vCPUs (Intel Xeon), summing to 3.6 min.", "r²SCAN single point with band energies, 3 runs (24 atoms, 75 k-points, bands at 34 k-points): 12 to 13 s each on 16 vCPUs (Intel Xeon), summing to 37 s.", "Together these used 68 vCPU-minutes."]}}